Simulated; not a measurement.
{"formula": "CaRhAl", "space_group": "Pnma", "property": "orbital make-up of the electronic states", "method": {"name": "r²SCAN, with Löwdin's projections of the states", "program": "our DFT code", "known_error": "In our tests on 61 crystals, our DFT code and VASP agreed within 0.05 eV on a centre and 1 point on a share nine times in ten, but another choice of orbitals often changes a share by 10 to 60% of itself, and typically moves a centre by 0.1 eV, or by 0.3 for an early metal's d and 0.7 for a metal's p."}, "notes": ["Our DFT code projects the states on free atoms' orbitals, made orthogonal by Löwdin's method, and our own script averages over energy, so counts and shares are approximate.", "A shell's centre is the mean energy of the middle 80% of its filled states, over all its element's atoms, and its marks are the means around their 10% and 90% points. Its count includes its share of the bonds, so a formally empty shell has one too.", "Energies are from the Fermi level, and states are counted down to −12 eV, or −17 for Al 3p. A shell may have gaps between its marks, so its centre is a mean and needn't be a level. Weight in a distant band can pull a mark far out, and the centre too.", "Densities of states are of both spins, and are converged to about 5%, except beside narrow peaks and in dips. Those at the Fermi level are averaged over about 0.1 eV, so beside a steep edge they take in its tail.", "The rest of the states lies in shells that aren't named, such as most elements' outer s, or in no orbital, as between the atoms. Most metals' empty p shells aren't projected on, so their neighbours' counts and shares take in part of that weight.", "The empty d shell of Ca is projected on for the shares, and not for the counts.", "The d shell of Ca is wide enough to take in part of the neighbours' states, so its weight at the Fermi level can be too high."], "values": {"filled_shells": {"Rh 4d": {"electrons_per_atom": 8.8, "centre_eV": -2.36, "lower_mark_eV": -3.6, "upper_mark_eV": -1.4}, "Al 3p": {"electrons_per_atom": 2.2, "centre_eV": -2.82, "lower_mark_eV": -5.0, "upper_mark_eV": -0.6}}, "states_at_the_fermi_level_per_eV_per_atom": 0.48, "mean_states_per_eV_per_atom_in_ranges_from_the_fermi_level": {"−1.5 to 0 eV": 0.43, "−0.3 to 0 eV": 0.4, "0 to 0.3 eV": 0.56, "0 to 1.5 eV": 0.52}, "shares_at_the_fermi_level_percent": {"Al 3p": 36, "Rh 4d": 28, "Ca 3d": 19, "the rest": 17}, "states_at_the_fermi_level_per_eV_per_atom_of_its_element": {"Ca 3d": 0.27, "Rh 4d": 0.4, "Al 3p": 0.52}}, "structure": {"cell": {"a": 7.126, "b": 4.179, "c": 7.793}, "sites": [["Ca", "4c", 0.0213, 0.25, 0.1757], ["Rh", "4c", 0.2923, 0.25, 0.8813], ["Al", "4c", 0.1427, 0.25, 0.5633]], "relaxed_in": "r²SCAN", "starting_structure": "a calculated one from the Alexandria database"}, "ground_state": {"method": "r²SCAN", "program": "our DFT code", "energy_above_hull_meV_per_atom": 75, "magnetic_order": "none"}, "notes_on_the_results": {"notes": ["Within 1.5 eV of the Fermi level the density of states, per eV and atom and averaged over about 0.1 eV, is highest (0.62) at +1.45 eV. Within 1.5 eV of the Fermi level it is lowest (0.31) at −0.45 eV."]}, "run_times": {"this_property": ["Our DFT code, r²SCAN single point with density of states, 2 runs (12 atoms, 225 k-points, 1,296-point k-mesh for the density of states): 25 to 26 s each on 16 vCPUs (AMD EPYC).", "Of these, the runs added for the analysis of the shells (methods run: r²SCAN) used 6.9 vCPU-minutes.", "Of these, the runs added for the analysis of the Fermi level (methods run: r²SCAN) used 6.7 vCPU-minutes.", "A calculation may also rest on runs that weren't added for it."]}}